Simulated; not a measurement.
{"formula": "Ag2MgO4", "space_group": "I4_1/a", "property": "band gap", "method": {"name": "HSE06, without phonons or spin–orbit coupling, but for the values that name the coupling", "program": "dft", "known_error": "In our one test on a compound with trivalent Cu, Ag or Au, the mixed-valent AgO, HSE06's gap was a few tenths of an eV narrower than the measured one, though it often overstates other metals' gaps between d levels."}, "structure": {"origin_choice": 2, "cell": {"a": 5.626, "c": 10.077}, "sites": [["Ag", "8c", 0, 0, 0], ["Mg", "4b", 0, 0.25, 0.625], ["O", "16f", 0.1757, 0.0654, 0.8303]], "relaxed_in": "r²SCAN", "starting_structure": "a calculated one from the Alexandria database"}, "values": {"band_gap_eV": 2.38, "gap_type": "direct", "valence_top_at": "Γ", "conduction_bottom_at": "Γ", "least_direct_gap_eV": 2.38, "band_gap_with_spin_orbit_eV": 2.36}, "ground_state": {"method": "r²SCAN", "program": "dft", "energy_above_hull_meV_per_atom": 88, "band_gap_eV": 1.36, "magnetic_order": "none"}, "notes_on_the_results": {"notes": ["The gap with spin–orbit coupling is HSE06's, less the 0.02 eV that the coupling takes from the gap in r²SCAN on this structure.", "In hindsight, the test on AgO probably shows no error of HSE06's."]}, "run_times": {"this_property": ["HSE06 single point with band energies (14 atoms, 5×5×5 k-mesh, bands at 5 k-points): 34 s on 16 vCPUs (AMD EPYC).", "r²SCAN+SOC single point with band energies (14 atoms, 4×4×4 k-mesh, with a search for the band edges over many further k-points): 7 s on 16 vCPUs (AMD EPYC).", "Together these used 11 vCPU-minutes.", "Of these, the runs added for a study of the band edges with spin–orbit coupling (methods run: r²SCAN+SOC) used 1.9 vCPU-minutes.", "A calculation may also rest on runs that weren't added for it."]}}